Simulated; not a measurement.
{"formula": "KRuO3", "space_group": "R-3", "property": "effective masses", "method": {"name": "r²SCAN without spin–orbit coupling or phonons, as the bare bands' conductivity masses, averaged over each edge's carriers at 300 K", "program": "The DFT code and BoltzTraP2 26.3.1"}, "notes": ["A carrier's mass is the harmonic mean over directions.", "The distance to the next band is the least at one k-point, among the states within 0.1 eV of the edge.", "The moments are held in their order, which a real crystal may have lost at 300 K. Another order, even of nearly the same energy, can halve or double a heavy mass.", "Values are capped at 50 mₑ. A heavier mass is only rough, and the interpolation's noise can make it far too light.", "Coordinates of k are in the reciprocal axes of the conventional cell.", "The remaining notes are on the crystal's structure and ground state.", "r²SCAN can choose the wrong magnetic order, or give one to a crystal that really has none."], "caution": "Some of these results are doubtful; see the notes after them.", "values": {"electron_mass_mₑ": 20, "electron_masses_by_direction_mₑ": {"in the ab plane": 31, "along c": 12}, "electron_density_of_states_mass_mₑ": 30, "effective_density_of_conduction_states_at_300_K_per_cm3": 4e+21, "conduction_bottom_at": "near k = (0.24, 0.22, 0.02)", "distance_to_the_next_conduction_band_of_its_spin_eV": 0.29, "hole_mass_mₑ": 1.6, "hole_masses_by_direction_mₑ": {"in the ab plane": 1.1, "along c": "over 50"}, "hole_density_of_states_mass_mₑ": 6.1, "effective_density_of_valence_states_at_300_K_per_cm3": 3.8e+20, "valence_top_at": "near k = (0.66, −0.33, 0.1)", "distance_to_the_next_valence_band_of_its_spin_eV": 0.66}, "structure": {"cell": {"a": 5.323, "c": 17.788}, "sites": [["K", "6c", 0, 0, 0.1414], ["Ru", "6c", 0, 0, 0.3352], ["O", "18f", 0.0037, 0.3952, 0.9402]], "relaxed_in": "r²SCAN", "starting_structure": "a calculated one from the Open Quantum Materials Database"}, "ground_state": {"method": "r²SCAN", "program": "dft", "energy_above_hull_meV_per_atom": 31, "magnetic_order": "antiferromagnetic"}, "notes_on_the_results": {"notes": ["The conduction band comes within 0.02 eV of its bottom at a point near k = (0.66, −0.33, 0.1) too.", "Holes, whose edge lies at a point near k = (0.66, −0.33, 0.1): 1.08 mₑ in the ab plane and 510 along c, with a harmonic mean of 1.61. Their density-of-states mass, with all bands and valleys, is 6.14 mₑ. At the edge's own wavevector, the next band of its spin lies 0.73 eV lower. Among the states within 0.1 eV of the edge, that vertical distance falls to about 0.66 eV.", "The gap of these bands, 0.90 eV, is well under HSE06's, 2.20, so their edges may be other states than the real ones, or have other shapes.", "The remaining notes are on the crystal's structure and ground state.", "The crystal lies 31 meV per atom above another structure of this formula, one from our own calculations in space group P6_3/mmc.", "Without a U, the gap in r²SCAN of a compound with moments on an open d shell can be several times too narrow.", "The ground state leaves out spin–orbit coupling, which is strong on Ru, and can change or remove the moments, and with them the order and any gap."], "on_the_method": {"known_error": "We have no test on magnets or on bands as narrow as its electrons', whose masses depend strongly on the functional, and whose real carriers often hop as small polarons."}}, "run_times": {"this_property": ["r²SCAN single point with band energies, 5 runs (10 atoms, 245 k-points, spin-polarised): from 13 s (bands at 266 k-points) to 46 s (bands at 320 k-points) on 16 vCPUs, summing to 2.3 min.", "r²SCAN single point with band energies (10 atoms, 245 k-points, bands at 1 k-point, spin-polarised): 35 s on 4 vCPUs (Intel Xeon).", "BoltzTraP2, band interpolation and Boltzmann transport (10 atoms, 10 bands, 597 irreducible k-points): 9 s on 4 vCPUs (AMD EPYC).", "Together these used 40 vCPU-minutes."]}}